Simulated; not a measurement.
{"formula": "TiF3", "space_group": "Cmmm", "property": "electric field gradients and quadrupole couplings", "method": {"name": "r²SCAN+U (U = 1.4 eV on Ti)", "program": "dft", "known_error": "In our tests on 74 crystals, none a known magnet or with a U, 83 quadrupole couplings lay typically 10% from the measured ones, but small ones can be far off, and in four salts with nearly degenerate d orbitals Fe's Mössbauer splittings were mostly 1.6 to 3 times too large."}, "notes": ["The gradients are for atoms at rest. Vzz is the tensor's principal value of largest size. A coupling is the size of eQVzz/h, for the isotope's tabulated quadrupole moment Q (Stone, IAEA, INDC(NDS)-0833, 2021). A site's number counts its element's sites in the structure's order.", "The gradients are those of the magnetic state, whose order, uneven filling of the orbitals or slight distortion can give a site a gradient or an asymmetry that the structure's symmetry forbids. Where it makes a site's atoms differ, the largest is given. An NQR line leaves out the hyperfine field of that order, which would split it.", "The remaining notes are on the crystal's structure and ground state.", "In our tests on five chlorides and bromides, the gap in r²SCAN with a U was up to 1.5 eV too narrow. We have tested no fluoride, whose gap may be several eV too narrow.", "r²SCAN+U can choose the wrong magnetic order, or give one to a crystal that really has none.", "A U can give moments to a compound with one d electron that really has none, as it does the metal SrVO₃, and VO₂, whose ions really pair.", "With a U, an order of the d orbitals can distort a crystal far more than it really does."], "caution": "The crystal's structure or ground state is in some doubt; see the notes after the results.", "structure": {"cell": {"a": 5.421, "b": 5.709, "c": 3.971}, "sites": [["Ti", "2a", 0, 0, 0], ["F", "2d", 0, 0, 0.5], ["F", "4e", 0.25, 0.25, 0]], "relaxed_in": "r²SCAN+U (U = 1.4 eV on Ti)", "starting_structure": "a calculated one from the Alexandria database"}, "values": {"sites": {"Ti": {"Vzz_1e21_V_per_m2": 9.77, "asymmetry": 0.04, "Vzz_axis": "along b", "isotope": "49Ti", "quadrupole_coupling_size_MHz": 58.4, "highest_NQR_line_MHz": 12.5}, "F1": {"Vzz_1e21_V_per_m2": 9.16, "asymmetry": 0.49}, "F2": {"Vzz_1e21_V_per_m2": 8.73, "asymmetry": 0.27}}}, "ground_state": {"method": "r²SCAN+U", "program": "dft", "energy_above_hull_meV_per_atom": 19, "magnetic_order": "antiferromagnetic"}, "notes_on_the_results": {"notes": ["The remaining notes are on the crystal's structure and ground state.", "The crystal's relaxation began in space group R-3m with 4 atoms in the primitive cell, and didn't keep that symmetry.", "The crystal lies 19 meV per atom above another structure of this formula, one from the Materials Project in space group C2/c.", "The pattern of the opposed spins is in doubt, since the order that was lowest in rougher runs seems to lack a change of structure by which the ground state gained.", "The electrons with a U may settle in several states, and this is the lowest that a search found in this cell."]}, "run_times": {"this_property": ["r²SCAN+U single point with electric field gradients (16 atoms, 216 k-points, spin-polarised): 24 s on 16 vCPUs (Intel Xeon)."]}}